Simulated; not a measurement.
{"formula": "Al4(P2S6)3", "space_group": "C2", "property": "point defect", "of": {"defect": "O on S's site", "site": ["S", "4c", 0.0773, 0.0158, 0.7556]}, "method": {"name": "HSE06 supercell at one k-point, with the atoms held where r²SCAN+rVV10 left them after a search in PBEsol, and corrected for its size", "program": "VASP 6.6.1, with our DFT code for the band gap and the permittivities, and pydefect 0.10.1 for the correction", "known_error": "This sort of defect wasn't checked systematically, but donors' levels deeper than 0.1 eV were 0.3 eV from measured ones on average, and anion vacancies' 0.5 eV."}, "notes": ["An electron that might trap itself beside it wasn't sought. Only the nearest neighbours are listed, so longer bonds may be left out.", "The remaining notes are on the crystal's structure and ground state.", "The gap in r²SCAN+rVV10 is typically 20 to 30% too narrow, by our tests."], "caution": "Some of these results are doubtful; see the notes after them.", "values": {"host_band_gap_eV": 3.21, "stable_charges": null, "transition_levels": [{"charges": "0/-2", "above_valence_band_eV": null, "below_conduction_band_eV": null}]}, "structure": {"cell": {"a": 17.579, "b": 10.152, "c": 6.72, "beta": 106.93}, "sites": [["Al", "2a", 0, 0, 0], ["Al", "2a", 0, 0.3489, 0], ["Al", "4c", 0.1741, 0.5222, 0.0011], ["P", "4c", 0.015, 0.6827, 0.1686], ["P", "4c", 0.1462, 0.1757, 0.8327], ["P", "4c", 0.1881, 0.1874, 0.1693], ["S", "4c", 0.08, 0.8466, 0.2535], ["S", "4c", 0.0773, 0.0158, 0.7556], ["S", "4c", 0.0784, 0.1773, 0.2327], ["S", "4c", 0.0853, 0.5127, 0.2326], ["S", "4c", 0.087, 0.6712, 0.7557], ["S", "4c", 0.0859, 0.3555, 0.7675], ["S", "4c", 0.246, 0.3584, 0.2469], ["S", "4c", 0.2467, 0.1782, 0.7478], ["S", "4c", 0.2485, 0.5214, 0.7483]], "relaxed_in": "r²SCAN+rVV10", "starting_structure": "a calculated one from the Materials Project"}, "ground_state": {"method": "r²SCAN+rVV10", "program": "our DFT code", "energy_above_hull_meV_per_atom": 0, "magnetic_order": "none"}, "notes_on_the_results": {"notes": ["Charges from +2 to −2 were calculated, in a supercell of 56 atoms whose images lie 10.2 Å apart. There, at one mean-value k-point, away from Γ, VASP relaxed 18 defect structures with PBEsol, and then, with r²SCAN+rVV10, the best at each charge that the defect held. A relaxation stops, often at its first step in the second functional, once it is predicted to gain under 4 meV more in the first or 8 meV in the second, and that gain is counted. One that runs out of steps may have up to 50 meV left. The size correction (after Kumagai and Oba) uses a static permittivity of 4.6 to 11.2 by axis. Of three sites it is on the one that is lowest at a charge of 0, by 0.28 and 0.56 eV in PBEsol. Its other charges were started only there, and on another site its levels may differ. Of the nine sites that S has, only three were calculated.", "VASP then ran HSE06 on three of the defect's structures and on the perfect cell, with the atoms held. Those are the states that were stable in r²SCAN or might become so, and the hybrid hasn't tested any other charge. The valence-band top is the perfect cell's highest level, moved by r²SCAN's step from its k-point to the true top, and the gap of 3.2 eV is HSE06's by our DFT code.", "The study in r²SCAN has these doubts. At a charge of −2, but for the move of the conduction-band bottom to HSE06's, electrons are bound hardly more deeply than in the perfect crystal, if at all, and may lie on the host. So that charge isn't counted. Whether a charge more negative than 0 is stable isn't known, since that turns on an energy that this method can't give. The hybrid ran only on its structures, so a level beside a charge of −2 isn't settled here either.", "As the Fermi level rises through the gap, the defect's charge seems to go from 0 to −2. (0/−2) isn't settled, and came out 2.82 eV above the valence-band top and 0.38 eV below the conduction-band bottom. It takes more than one electron at once (negative U), and there the charge −1 lies 0.19 eV higher. No positive state was found to be stable in the gap.", "Counting from the valence-band top, the study from r²SCAN+rVV10's energies, in the same gap, has (0/−2) at 2.81 eV. Not all of that study's levels are settled.", "At a charge of 0, it has 1 P at 1.54 Å and 1 Al at 1.88 Å, where S had 1 P at 2.00 Å and 1 Al at 2.42 Å, and lies 0.6 Å off the site. At a charge of −2, it has 1 P at 1.54 Å and 1 Al at 1.92 Å, where S had 1 P at 2.00 Å and 1 Al at 2.42 Å, and lies 0.7 Å off the site.", "HSE06 often makes so wide a gap too narrow, by a few tenths of an eV or, in the widest, by over 2 eV, so levels may lie further from one edge or both than is given, and one just inside the true gap may be missed."]}, "run_times": {"this_property": ["Our DFT code, r²SCAN single point (28 atoms, 24 k-points): 21 s on 4 vCPUs (AMD EPYC).", "Our DFT code, r²SCAN single point (28 atoms, 60 k-points): 12 s on 16 vCPUs (AMD EPYC).", "Our DFT code, r²SCAN single point with band energies, 3 runs (28 atoms): from 12 s (24 k-points, bands at 17 k-points) to 31 s (24 k-points, bands at 67 k-points) on 16 vCPUs (AMD EPYC), summing to 55 s.", "Our DFT code, HSE06 single point with band energies (28 atoms, 30 k-points, bands at 3 k-points): 3.5 min on 32 vCPUs (AMD EPYC).", "Our DFT code, r²SCAN DFPT Γ-point phonons, permittivity and Born charges with their ground state (28 atoms, 32 k-points, further k-points of its own for the field's response): 3.2 min on 16 vCPUs (AMD EPYC).", "pydefect, finite-size charge corrections, 17 runs: 2 to 3 s each on 4 vCPUs (AMD EPYC), summing to 35 s.", "Its runs, timed or not, include those on the perfect crystal, and the semilocal search for the defect's structures."]}}